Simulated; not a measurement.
{"formula": "Y5Ir4Si10", "space_group": "P4/mbm", "property": "vacancy", "of": {"defect": "Y vacancy", "charge": 0}, "method": {"name": "r²SCAN supercell, relaxed in a fixed cell", "program": "dft", "known_error": "In 25 pure metals the vacancy's energy was 0.3 eV from the measured one on average and up to 1.1 eV off; no alloy or metallic compound was checked, and of magnetic compounds only two oxides, whose O vacancies were 0.3 and 0.9 eV too high."}, "notes": ["An element's sites are numbered in the order in which the structure lists them.", "The values leave out spin–orbit coupling."], "structure": {"cell": {"a": 12.61, "c": 4.264}, "sites": [["Y", "2a", 0, 0, 0], ["Y", "4h", 0.1144, 0.6144, 0.5], ["Y", "4h", 0.3248, 0.8248, 0.5], ["Ir", "8i", 0.02, 0.2442, 0], ["Si", "4g", 0.4333, 0.9333, 0], ["Si", "8i", 0.1637, 0.7986, 0], ["Si", "8j", 0.0021, 0.1576, 0.5]], "relaxed_in": "r²SCAN", "starting_structure": "a calculated one from the Materials Project"}, "values": {"formation_energy_with_its_atom_put_in_its_element_eV": null, "element_as": null, "change_of_net_moment_muB": null}, "ground_state": {"method": "r²SCAN", "program": "dft", "energy_above_hull_meV_per_atom": 26, "magnetic_order": "none"}, "notes_on_the_results": {"notes": ["Its energy isn't settled. The crystal itself has a lower form, into which the defect lets it relax. With the atom put back, the supercell of 76 atoms relaxes to 4 meV per atom under the crystal, or 0.27 eV in all. There Si has moved furthest, by 0.48 Å, and to within 0.1 Å the space group is Amm2. In a metal, so small a gain may come from the sampling of k-points. In a supercell of 76 atoms that repeats every 8.5 Å, the calculation gave 2.82 eV for the vacancy on Y3, against hcp Y (space group P6_3/mmc, ferromagnetic in r²SCAN, unlike the real metal; the moments lower that metal by about 40 meV per Y atom). The vacancy is set against the supercell relaxed without it, which lies 0.27 eV under the undistorted crystal. A lone vacancy's energy in this crystal may be very different, so nothing here counts as a value. A learned potential (PET-OMat) gave DFT its first guess."]}, "run_times": {"this_property": ["The learned potential PET-OMat, relaxations of a supercell with a vacancy (75 atoms, 3 defect positions): 65 s on 16 vCPUs (AMD EPYC).", "r²SCAN relaxation in a fixed cell, 4 runs (16 k-points): from 27 s (75 atoms, 6 steps) to 2.5 min (75 atoms, 9 steps) on 16 vCPUs, summing to 7.0 min.", "r²SCAN single point, 11 runs: from 41 s (38 atoms, 350 k-points) to 6.1 min (75 atoms, 175 k-points) on 16 vCPUs, summing to 19 min.", "r²SCAN single point (38 atoms, 32 k-points): 30 s on 4 vCPUs (Intel Xeon).", "Together these used 7.2 vCPU-hours.", "Its runs, timed or not, include those on the perfect crystal, but not any shared ones behind its element's energy."]}}